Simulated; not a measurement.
{"material": "amorphous SiO₂/largely crystalline HfO₂ with an oxide layer of 75% Li and 25% Ta", "family": "dipole layers between amorphous silica and largely crystalline hafnia", "design": {"dopant": "Ta", "codopant": "Li", "share": 75}, "added_cations_1e14_per_cm2": {"Li": 5.44, "Ta": 1.81}, "method": "Learned potentials made this structure. NEP89 quenched the two films, and PET-MAD relaxed them, and then, with every mass set to 25 u, melted the middle of the stack at 5000 K, held it at 3200 K for 4.5 ps, cooled it to 1400 K in 9 ps and then to 100 K, and relaxed it. r²SCAN at 500 eV (PAW, Γ point, dipole correction) then relaxed it for up to 12 steps, towards 0.12 eV/Å. Atoms tagged 0 stayed where the potentials put them, and those tagged 2 moved as one body. The undoped stacks' and crystalline oxides' values were calculated beforehand in the DFT code, with the same PAW files. A threshold shift is the vacuum step of a blank, which is the same stack with a layer of HfO₂, less this stack's.", "check_against_measurements": "This method missed its check: for six elements, differences between mean shifts were 0.32 V off, where 0.25 was allowed and predicting no change gives 0.44. That supports a large change's direction, and not its size. The other quantities are unchecked. No measured shift was compared for Li.", "limits": "There is no silicon channel, gate metal or fixed charge, and the layer was put at the interface by hand. The potentials have no explicit long-range electrostatics. PET-MAD's energies favour large dipoles more than r²SCAN's do, so it probably exaggerates differences between layers. The slab's free faces can set its gap. The melt's height is fixed by an assumed volume for each oxide, which the added thickness mostly repeats.", "note": "This is one small glass. Its step scatters from glass to glass by 0.6 to 1.2 V, depending on the layer, so only the mean of many is a prediction. A state's shares are as the DFT code divides it among the atoms, and another division would give other shares.", "zero_of_the_shifts": "The blank only adds HfO₂ to HfO₂, which should shift nothing, yet its vacuum step lies 0.26 ± 0.05 V from that of the stack with no layer, for an unknown cause. So the zero of these shifts is unsure by about that much, and those from the blank were mostly more negative than the measured ones.", "threshold_shift_of_all_cells_V": {"mean": -0.899, "standard_error": 0.077, "cells": 127, "mean_from_the_stack_with_no_layer": -0.644}, "r2SCAN": {"vacuum_step_hafnia_less_silica_eV": -1.689, "slab_gap_eV": 3.11, "highest_filled_state_shares": {"O": 0.94, "Si": 0.04, "Hf": 0.0, "Li": 0.02, "Ta": 0.0}, "lowest_empty_state_shares": {"O": 0.38, "Si": 0.01, "Hf": 0.3, "Li": 0.01, "Ta": 0.3}, "threshold_shift_V": -0.169, "largest_force_left_eV_per_angstrom": 0.066, "dopants": {"Li": {"effective_coordination_number": 3.06, "oxygen_bond_angstrom": 1.951, "share_of_its_oxygens_on_Si": 0.53, "share_of_its_oxygens_on_Hf": 0.53}, "Ta": {"effective_coordination_number": 5.11, "oxygen_bond_angstrom": 1.963, "share_of_its_oxygens_on_Si": 0.18, "share_of_its_oxygens_on_Hf": 0.73}}, "Si_O_Si_bridges": 42, "oxygens_on_one_Si": 12, "O_O_bonds": 0}, "structure_from_the_learned_potentials": {"cell_angstrom": [10.5, 10.5, 29.0], "elements": "O O Si O Si O O O O O Si Si O O O O O O O Si O O Si O O O O O Si O O O O Si O Si O Si O O Si O O O Si O O O Si O Si Si Si Si Si O O O O O O O O O Si Si Si Si O Si O Si Hf O O O Hf Hf O O O O O O Hf Hf O O O O O O O O O O O O O O O Hf Hf O O Hf Hf O O Hf Hf O O O Hf O O Hf Hf Hf O Hf O O O O O Hf O O Hf Hf O Hf O O O O Hf Hf O O Hf Hf Li O Li O Li O Ta Ta O Li Li Li O O O O", "tags": "0001001101111000001110110011010100000101011001001011111111001111100000001122122121212221211112212222221121111222212211221121211222112111121211121111111111111111", "positions_angstrom": [[3.497, 2.172, 6.592], [4.709, 10.22, 8.919], [0.591, 2.062, 8.954], [7.585, 2.588, 9.778], [2.102, 1.363, 6.602], [1.678, 7.81, 5.494], [1.011, 2.07, 10.538], [4.54, 8.647, 10.895], [9.574, 1.588, 8.61], [8.794, 0.442, 10.746], [6.912, 4.01, 10.055], [9.298, 5.293, 11.759], [5.593, 3.768, 10.927], [1.025, 2.388, 5.937], [9.637, 4.157, 6.685], [4.038, 8.484, 6.146], [7.383, 0.137, 8.561], [5.687, 0.768, 6.752], [8.93, 6.551, 12.763], [4.717, 3.493, 12.257], [10.182, 5.99, 10.568], [10.448, 8.305, 9.227], [4.538, 10.216, 10.499], [7.95, 4.762, 11.039], [1.365, 6.654, 7.875], [8.922, 6.267, 8.306], [8.176, 7.677, 10.523], [2.27, 7.755, 10.15], [2.509, 8.99, 6.252], [6.418, 7.359, 12.655], [2.26, 10.498, 5.727], [5.751, 0.298, 11.394], [4.19, 7.248, 8.523], [8.236, 1.189, 9.429], [9.948, 6.637, 5.959], [6.011, 10.142, 7.893], [7.526, 5.428, 6.265], [3.853, 7.4, 10.117], [5.747, 3.474, 6.667], [8.399, 9.168, 12.691], [4.978, 2.168, 7.206], [10.088, 4.207, 12.625], [3.278, 3.138, 11.468], [4.911, 2.234, 8.85], [9.001, 5.64, 6.814], [4.889, 4.7, 13.239], [5.216, 6.1, 6.627], [1.629, 1.094, 8.151], [0.851, 0.721, 13.837], [0.963, 3.523, 8.314], [7.9, 7.697, 12.16], [9.413, 7.09, 9.615], [6.003, 0.855, 12.895], [2.403, 1.771, 11.402], [0.026, 4.202, 16.749], [4.146, 6.172, 11.082], [3.144, 3.6, 15.678], [3.286, 0.487, 15.152], [6.573, 4.87, 8.72], [2.074, 9.091, 7.805], [7.576, 1.259, 12.904], [3.158, 0.486, 10.839], [10.006, 0.853, 12.932], [2.521, 5.77, 13.636], [8.657, 0.202, 12.324], [6.244, 4.941, 7.113], [4.938, 7.596, 7.155], [1.471, 7.997, 8.8], [6.199, 8.6, 7.427], [1.042, 6.544, 6.276], [1.518, 5.007, 5.992], [0.704, 3.779, 6.712], [5.061, 6.885, 17.172], [6.218, 1.823, 16.446], [6.277, 6.631, 21.691], [9.777, 4.108, 21.501], [5.406, 1.581, 18.61], [8.026, 5.516, 21.983], [8.022, 9.395, 23.436], [9.576, 8.18, 18.534], [6.277, 4.106, 21.499], [7.869, 10.316, 19.857], [2.776, 6.63, 21.692], [1.059, 5.64, 19.88], [4.526, 5.516, 21.983], [1.025, 0.268, 21.968], [8.03, 6.956, 23.503], [9.263, 0.642, 17.595], [9.776, 1.387, 21.683], [1.926, 1.46, 12.887], [5.972, 5.144, 17.464], [3.687, 1.145, 17.625], [7.214, 2.717, 18.753], [4.524, 9.396, 23.44], [4.526, 6.955, 23.506], [6.646, 7.611, 18.191], [6.273, 9.359, 21.487], [4.524, 4.142, 23.452], [9.776, 6.633, 21.681], [4.524, 1.7, 23.497], [9.776, 9.362, 21.485], [6.277, 8.105, 23.073], [4.566, 6.666, 13.028], [10.002, 5.412, 17.659], [2.776, 9.356, 21.486], [6.193, 4.557, 19.283], [8.084, 2.097, 17.094], [4.645, 3.172, 19.373], [5.852, 10.332, 14.116], [1.025, 5.516, 21.982], [9.776, 8.104, 23.068], [1.027, 4.142, 23.454], [1.026, 1.699, 23.499], [1.009, 3.12, 17.467], [2.776, 8.105, 23.074], [2.775, 1.383, 21.681], [4.391, 8.783, 16.227], [5.121, 0.137, 15.901], [9.776, 2.849, 23.081], [6.276, 2.849, 23.079], [0.749, 4.83, 15.427], [2.687, 9.791, 18.857], [8.025, 4.142, 23.455], [1.63, 8.106, 19.052], [2.774, 4.106, 21.498], [1.067, 0.217, 19.762], [4.194, 8.206, 18.9], [4.524, 0.267, 21.967], [1.021, 6.955, 23.503], [6.276, 1.383, 21.685], [9.705, 10.027, 19.163], [2.814, 6.561, 19.364], [8.025, 1.7, 23.501], [9.729, 6.363, 19.305], [6.127, 10.253, 17.752], [9.184, 3.442, 16.162], [1.086, 9.691, 14.206], [1.024, 9.395, 23.439], [2.285, 1.979, 16.345], [8.026, 0.27, 21.968], [5.078, 2.151, 13.089], [3.191, 5.961, 17.506], [6.142, 9.067, 19.334], [2.776, 2.849, 23.077], [0.593, 5.684, 13.617], [0.694, 1.717, 15.088], [0.818, 8.126, 17.257], [1.848, 9.82, 17.054], [10.158, 2.531, 11.84], [7.998, 5.535, 19.844], [2.624, 8.965, 15.163], [2.747, 5.47, 15.421], [4.617, 5.739, 19.908], [4.096, 3.57, 9.668], [2.947, 2.941, 20.081], [10.184, 3.384, 14.383], [1.845, 7.35, 15.771], [3.5, 8.327, 13.671], [4.586, 0.143, 19.837], [4.521, 6.304, 15.257]]}, "structure_after_r2SCAN": {"cell_angstrom": [10.5, 10.5, 29.0], "elements": "O O Si O Si O O O O O Si Si O O O O O O O Si O O Si O O O O O Si O O O O Si O Si O Si O O Si O O O Si O O O Si O Si Si Si Si Si O O O O O O O O O Si Si Si Si O Si O Si Hf O O O Hf Hf O O O O O O Hf Hf O O O O O O O O O O O O O O O Hf Hf O O Hf Hf O O Hf Hf O O O Hf O O Hf Hf Hf O Hf O O O O O Hf O O Hf Hf O Hf O O O O Hf Hf O O Hf Hf Li O Li O Li O Ta Ta O Li Li Li O O O O", "tags": "0001001101111000001110110011010100000101011001001011111111001111100000001122122121212221211112212222221121111222212211221121211222112111121211121111111111111111", "positions_angstrom": [[3.497, 2.172, 6.592], [4.709, 10.22, 8.919], [0.591, 2.062, 8.954], [7.558, 2.576, 9.786], [2.102, 1.363, 6.602], [1.678, 7.81, 5.494], [1.0, 2.094, 10.541], [4.505, 8.682, 10.896], [9.574, 1.588, 8.61], [8.783, 0.447, 10.751], [6.9, 4.006, 10.057], [9.262, 5.323, 11.781], [5.572, 3.814, 10.931], [1.025, 2.388, 5.937], [9.637, 4.157, 6.685], [4.038, 8.484, 6.146], [7.383, 0.137, 8.561], [5.687, 0.768, 6.752], [8.849, 6.572, 12.769], [4.694, 3.558, 12.265], [10.154, 6.017, 10.596], [10.448, 8.305, 9.227], [4.521, 10.25, 10.501], [7.946, 4.749, 11.038], [1.365, 6.654, 7.875], [8.922, 6.267, 8.306], [8.146, 7.694, 10.516], [2.263, 7.758, 10.15], [2.509, 8.99, 6.252], [6.361, 7.42, 12.658], [2.26, 10.498, 5.727], [5.713, 0.312, 11.438], [4.19, 7.248, 8.523], [8.236, 1.189, 9.429], [9.948, 6.637, 5.959], [6.011, 10.142, 7.893], [7.526, 5.428, 6.265], [3.846, 7.419, 10.12], [5.747, 3.474, 6.667], [8.361, 9.194, 12.696], [4.978, 2.168, 7.206], [10.059, 4.256, 12.67], [3.259, 3.178, 11.478], [4.911, 2.234, 8.85], [9.001, 5.64, 6.814], [4.843, 4.765, 13.258], [5.216, 6.1, 6.627], [1.629, 1.094, 8.151], [0.81, 0.814, 13.865], [0.963, 3.523, 8.314], [7.848, 7.729, 12.152], [9.398, 7.102, 9.618], [5.976, 0.905, 12.926], [2.388, 1.806, 11.413], [-0.05, 4.339, 16.83], [4.121, 6.219, 11.127], [3.075, 3.722, 15.788], [3.237, 0.623, 15.221], [6.573, 4.87, 8.72], [2.074, 9.091, 7.805], [7.553, 1.285, 12.903], [3.144, 0.529, 10.834], [9.976, 0.887, 12.943], [2.506, 5.864, 13.735], [8.634, 0.227, 12.328], [6.244, 4.941, 7.113], [4.938, 7.596, 7.155], [1.471, 7.997, 8.8], [6.199, 8.6, 7.427], [1.042, 6.544, 6.276], [1.518, 5.007, 5.992], [0.704, 3.779, 6.712], [4.996, 7.042, 17.283], [6.154, 1.968, 16.519], [6.179, 6.812, 21.814], [9.679, 4.29, 21.624], [5.294, 1.759, 18.692], [7.929, 5.697, 22.106], [7.925, 9.576, 23.56], [9.49, 8.328, 18.691], [6.179, 4.288, 21.622], [7.779, 10.482, 19.984], [2.679, 6.812, 21.816], [0.973, 5.829, 20.002], [4.428, 5.698, 22.106], [0.927, 0.45, 22.092], [7.932, 7.137, 23.626], [9.166, 0.8, 17.731], [9.678, 1.569, 21.806], [1.902, 1.502, 12.895], [5.886, 5.303, 17.605], [3.6, 1.322, 17.695], [7.113, 2.892, 18.837], [4.426, 9.577, 23.564], [4.429, 7.137, 23.629], [6.559, 7.8, 18.298], [6.176, 9.54, 21.611], [4.427, 4.323, 23.575], [9.679, 6.815, 21.804], [4.426, 1.882, 23.621], [9.679, 9.543, 21.609], [6.179, 8.287, 23.197], [4.508, 6.73, 13.076], [9.934, 5.542, 17.763], [2.679, 9.538, 21.61], [6.103, 4.709, 19.42], [7.996, 2.25, 17.198], [4.553, 3.322, 19.529], [5.808, 10.449, 14.2], [0.927, 5.698, 22.105], [9.679, 8.285, 23.191], [0.929, 4.324, 23.577], [0.928, 1.881, 23.623], [0.921, 3.24, 17.538], [2.679, 8.286, 23.197], [2.678, 1.564, 21.805], [4.342, 8.924, 16.304], [5.06, 0.29, 15.979], [9.678, 3.031, 23.204], [6.178, 3.03, 23.203], [0.693, 4.966, 15.52], [2.598, 9.966, 18.956], [7.927, 4.323, 23.579], [1.551, 8.283, 19.147], [2.677, 4.288, 21.621], [0.979, 0.383, 19.871], [4.109, 8.376, 19.017], [4.427, 0.448, 22.09], [0.924, 7.136, 23.626], [6.178, 1.565, 21.808], [9.614, 10.179, 19.297], [2.731, 6.74, 19.474], [7.928, 1.881, 23.625], [9.638, 6.495, 19.408], [6.022, 10.425, 17.867], [9.109, 3.576, 16.246], [1.055, 9.8, 14.293], [0.927, 9.576, 23.563], [2.187, 2.102, 16.407], [7.928, 0.451, 22.091], [5.077, 2.222, 13.093], [3.115, 6.124, 17.615], [6.048, 9.251, 19.447], [2.678, 3.03, 23.2], [0.619, 5.689, 13.645], [0.643, 1.852, 15.083], [0.746, 8.296, 17.335], [1.798, 9.969, 17.14], [10.17, 2.585, 11.87], [7.9, 5.7, 19.969], [2.598, 9.075, 15.227], [2.709, 5.599, 15.536], [4.525, 5.906, 20.029], [4.092, 3.577, 9.665], [2.825, 3.117, 20.2], [10.043, 3.485, 14.455], [1.796, 7.485, 15.843], [3.471, 8.421, 13.74], [4.489, 0.33, 19.947], [4.49, 6.4, 15.359]]}, "run_times": ["melt and quench of 2 cells with the learned potential PET-MAD, 64 runs (160 atoms): 2,686 to 5,239 s each on 4 vCPUs (AMD EPYC, Intel Xeon).", "r²SCAN relaxation, 127 runs (160 atoms): 99 to 911 s each on 16 vCPUs (AMD EPYC, Intel Xeon).", "HSE06 single point, 3 runs (160 atoms): 622 to 738 s each on 16 vCPUs (Intel Xeon)."]}